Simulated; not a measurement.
{"formula": "Ag2InAlO4", "space_group": "P-3m1", "property": "point defect", "of": {"defect": "Sn on In's site"}, "method": {"name": "DD-RSH-CAM supercell at one k-point, with the atoms held where r²SCAN left them after a search in PBEsol, and corrected for its size", "program": "VASP 6.6.1, with our DFT code for the band gap and the permittivities, and pydefect 0.10.1 for the correction", "known_error": "Seventeen donors' levels were 0.19 eV from measured ones on average, but the six deeper than 0.1 eV were 0.4 off and the worst 1.7."}, "notes": ["Charges from +1 to −1 were calculated, in a supercell of 96 atoms whose images lie 10.6 Å apart. There, at one mean-value k-point, away from Γ, VASP relaxed ten defect structures with PBEsol, and then, with r²SCAN, the best at each charge that the defect held. A relaxation stops, often at its first step in the second functional, once it is predicted to gain under 4 meV more in the first or 8 meV in the second, and that gain is counted. One that runs out of steps may have up to 50 meV left. The size correction (after Kumagai and Oba) uses a static permittivity of 7.8 to 10.8 by axis.", "Only the nearest neighbours are listed, so longer bonds may be left out.", "The remaining notes are on the crystal's structure and ground state.", "r²SCAN puts Cu's and Ag's filled d levels too high, so such a compound's gap is typically 0.8 to 1.5 eV too narrow, and can close."], "caution": "Some of these results are doubtful; see the notes after them.", "values": {"host_band_gap_eV": 2.76, "stable_charges": [1, 0], "transition_levels": [{"charges": "+1/0", "above_valence_band_eV": 2.7, "below_conduction_band_eV": 0.06, "kind": "shallow donor"}]}, "structure": {"cell": {"a": 3.071, "c": 12.557}, "sites": [["Ag", "2d", "1/3", "2/3", 0.2604], ["In", "1a", 0, 0, 0], ["Al", "1b", 0, 0, 0.5], ["O", "2d", "1/3", "2/3", 0.094], ["O", "2d", "1/3", "2/3", 0.4279]], "relaxed_in": "r²SCAN", "starting_structure": "a calculated one from the Open Quantum Materials Database"}, "ground_state": {"method": "r²SCAN", "program": "our DFT code", "energy_above_hull_meV_per_atom": 96, "magnetic_order": "none"}, "notes_on_the_results": {"notes": ["VASP then ran DD-RSH-CAM on two of the defect's structures and on the perfect cell, with the atoms held. Those are the states that were stable in r²SCAN or might become so, and the hybrid hasn't tested any other charge. The valence-band top is the perfect cell's highest level, moved by r²SCAN's step from its k-point to the true top, and the gap of 2.8 eV is DD-RSH-CAM's by our DFT code. DD-RSH-CAM's share of exact exchange falls from 100% at short range to 19% at long range, which is the inverse of the crystal's electronic permittivity, and is half way between at 0.3 Å.", "As the Fermi level rises through the gap, the defect's charge goes from +1 to 0. (+1/0) is shallow: no deeper state of its electron was found, and a hydrogen-like model with a calculated band mass of 0.39 free-electron masses binds it by roughly 0.057 eV. No negative state was found to be stable in the gap.", "Counting from the valence-band top, the study from r²SCAN's energies, in HSE06's gap of 2.0 eV, has (+1/0) shallow, about 0.057 eV from the conduction-band bottom by a hydrogen-like model.", "At a charge of +1, it has 6 O at 2.06 Å, where In had 6 O at 2.13 Å.", "In DD-RSH-CAM some of the charge is in a band at a charge of 0, so that state is left out.", "At a charge of −1 the extra electrons spread widely from each of the search's usual starting structures that settled in PBEsol, whose conduction band lies too low. So four distorted starting structures were relaxed again at a k-point where that band lies 0.79 eV higher. None gave a settled structure with those electrons localised in the gap. A DX centre isn't ruled out.", "These further numbers aren't settled. A state at a charge of 0 isn't counted, since some of the charge is in a band. If it is counted, then by DD-RSH-CAM's own states, at +1 and 0, (+1/0) lies 0.10 eV below the conduction-band bottom. The energy of so spread an electron depends on the cell. At its one k-point, the perfect crystal's lowest empty level lies 0.50 eV above the conduction-band bottom, and the electron gains up to 0.32 eV by exchange with itself.", "A shallow level's depth isn't the hybrid's own, since the model takes its mass and permittivity from the study in r²SCAN. In our tests on nine oxides of Zn, Cd or main-group metals, DD-RSH-CAM's gap was always wider than the measured one, by 0.7 eV on average. So this gap may be too wide, and levels may lie nearer one edge or both than is given."]}, "run_times": {"this_property": ["Our DFT code, r²SCAN DFPT permittivity and Born charges with their ground state (8 atoms, 225 k-points, further k-points of its own for the field's response): 30 s on 4 vCPUs (Intel Xeon 6975P-C).", "Our DFT code, RPA@r²SCAN dielectric matrix at one q-point with its ground state (8 atoms, 9 k-points, 921 empty bands, 150 eV screening cutoff): 8 s on 16 vCPUs (AMD EPYC).", "Our DFT code, DD-RSH-CAM single point (8 atoms, 225 k-points): 45 s on 16 vCPUs (AMD EPYC).", "Our DFT code, DD-RSH-CAM's screened stand-in single point with band energies (8 atoms, 225 k-points, bands at 2 k-points): 53 s on 16 vCPUs (Intel Xeon).", "Our DFT code, r²SCAN single point (8 atoms, 144 k-points): 8 s on 4 vCPUs (Intel Xeon).", "Our DFT code, HSE06 single point with band energies (8 atoms, 225 k-points, bands at 2 k-points): 27 s on 16 vCPUs (AMD EPYC).", "Our DFT code, r²SCAN single point with band energies (8 atoms, 225 k-points, bands at 4 k-points): 9 s on 4 vCPUs (Intel Xeon).", "Our DFT code, r²SCAN DFPT Γ-point phonons, permittivity and Born charges with their ground state (8 atoms, 225 k-points, further k-points of its own for the field's response): 31 s on 16 vCPUs (AMD EPYC).", "pydefect, finite-size charge corrections, 10 runs: 2 to 3 s each on 4 vCPUs, summing to 28 s.", "Its runs, timed or not, include those on the perfect crystal, and the semilocal search for the defect's structures."]}}